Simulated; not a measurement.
{"formula": "CsBiO3", "space_group": "R-3", "property": "spin–orbit splittings at the band edges", "method": {"name": "r²SCAN with spin–orbit coupling", "program": "dft", "known_error": "In our tests on 11 semiconductors with no atom heavier than tellurium, r²SCAN's split-off energies were typically 5% under the measured ones (in Carrier and Wei, arXiv:cond-mat/0403409), while its gaps are usually too narrow, and its spin splittings have had only one test against measurement (Sakano et al., arXiv:1205.3005)."}, "notes": ["The bands, and so the gap, were made self-consistent with spin–orbit coupling, with no atom moved.", "The crystal has an inversion, which with time reversal keeps every level twofold, so no band's spins are split.", "Coordinates of k are in the reciprocal axes of the conventional cell.", "The remaining notes are on the crystal's structure and ground state.", "The gap in r²SCAN is typically 20 to 30% too narrow, by our tests."], "values": {"r²SCAN_gap_without_the_coupling_eV": 1.58, "r²SCAN_gap_with_the_coupling_eV": 1.61, "valence_top_at": "near k = (0.5, −0.21, 0.46)", "conduction_bottom_at": "Γ", "valence_spin_splitting_meV": 0, "valence_spin_splitting_coefficient_α_eV_Å": 0, "conduction_spin_splitting_meV": 0, "conduction_spin_splitting_coefficient_α_eV_Å": 0}, "structure": {"cell": {"a": 5.794, "c": 20.893}, "sites": [["Cs", "6c", 0, 0, 0.1332], ["Bi", "6c", 0, 0, 0.335], ["O", "18f", 0.0036, 0.419, 0.9408]], "relaxed_in": "r²SCAN", "starting_structure": "a calculated one from the Open Quantum Materials Database"}, "ground_state": {"method": "r²SCAN", "program": "dft", "energy_above_hull_meV_per_atom": 0, "magnetic_order": "none"}, "notes_on_the_results": {"notes": ["Without the coupling, neither edge is a threefold level that lies clear of the other bands, so no split-off energy is given."]}, "run_times": {"this_property": ["r²SCAN+SOC single point with band energies (10 atoms, 4×4×4 k-mesh, with a search for the band edges over many further k-points): 11 s on 16 vCPUs (Intel Xeon)."]}}